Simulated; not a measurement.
{"formula": "CuTc2O8", "space_group": "P-1", "property": "band gap", "method": {"name": "HSE06, without phonons or spin–orbit coupling", "program": "dft", "known_error": "In our tests on nine magnetic oxides of copper, HSE06's gap was always wider than the measured one, by 1.4 eV on average."}, "notes": ["Whether the gap is direct is judged in the zone of the magnetic cell, which is twice as large as the crystal's primitive cell and folds its bands.", "Excitations within a partly filled d shell can absorb light far below this gap.", "The remaining notes are on the crystal's structure and ground state.", "r²SCAN+rVV10 can choose the wrong magnetic order, or give one to a crystal that really has none."], "values": {"band_gap_eV": 3.74, "gap_type": "indirect, but nearly direct", "least_direct_gap_eV": 3.75, "sizes_of_the_largest_moments_within_atomic_spheres_μB": {"Cu": 0.77}}, "structure": {"cell": {"a": 5.477, "b": 5.625, "c": 5.697, "alpha": 92.9, "beta": 90.32, "gamma": 117.38}, "sites": [["Cu", "1a", 0, 0, 0], ["Tc", "2i", 0.3426, 0.7032, 0.7143], ["O", "2i", 0.16, 0.8858, 0.7496], ["O", "2i", 0.2088, 0.4306, 0.8786], ["O", "2i", 0.317, 0.086, 0.2005], ["O", "2i", 0.322, 0.6096, 0.4253]], "relaxed_in": "r²SCAN+rVV10", "starting_structure": "a guess, made by putting other elements into another crystal's structure, and relaxing or resizing it with learned potentials"}, "ground_state": {"method": "r²SCAN+rVV10", "program": "dft", "energy_above_hull_meV_per_atom": 0, "band_gap_eV": 1.29, "magnetic_order": "antiferromagnetic"}, "run_times": {"this_property": ["HSE06 single point with band energies (22 atoms, 24 k-points, bands at 6 k-points, spin-polarised): 73 s on 16 vCPUs (Intel Xeon)."]}}